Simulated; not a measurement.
{"formula": "Ba2HgNpS6", "space_group": "P2_1/c", "property": "electric field gradients and quadrupole couplings", "method": {"name": "r²SCAN+rVV10", "program": "dft", "known_error": "These runs use the DFT code's usual PAW data, as the ground state did."}, "notes": ["The gradients are for atoms at rest. Vzz is the tensor's principal value of largest size. A coupling is the size of eQVzz/h, for the isotope's tabulated quadrupole moment Q (Stone, IAEA, INDC(NDS)-0833, 2021). A site's number counts its element's sites in the structure's order.", "Spin–orbit coupling is left out, which can move the gradients at and beside Hg and Np. In our tests it moved some heavy elements' by next to nothing, and Bi's in Bi₂Se₃ by over half.", "We haven't compared a gradient at Hg with measurement, so the known error doesn't cover it.", "The gradients are those of the magnetic state, whose order, uneven filling of the orbitals or slight distortion can give a site a gradient or an asymmetry that the structure's symmetry forbids. Where it makes a site's atoms differ, the largest is given. An NQR line leaves out the hyperfine field of that order, which would split it.", "The remaining notes are on the crystal's structure and ground state.", "A partly filled 5f shell has several states in r²SCAN, and a calculation can end in one that is up to 0.1 eV per atom above the lowest, with another gap and another ranking of the magnetic orders.", "The ground state's moments on neptunium are the spins alone, without the orbital moments that spin–orbit coupling brings. The real moments on neptunium, and their order, may be quite different, or they may vanish.", "r²SCAN puts the filled 5f levels of neptunium too high and the empty ones too low, so the real gap may be much wider than r²SCAN's.", "r²SCAN+rVV10 can choose the wrong magnetic order, or give one to a crystal that really has none."], "values": {"sites": {"Ba": {"Vzz_1e21_V_per_m2": -4.91, "asymmetry": 0.52, "isotope": "137Ba", "quadrupole_coupling_size_MHz": 28.0, "highest_NQR_line_MHz": 14.6}, "Hg": {"Vzz_1e21_V_per_m2": -38.0, "asymmetry": 0.14, "Vzz_axis": "towards a neighbouring S", "isotope": "201Hg", "quadrupole_coupling_size_MHz": 356, "highest_NQR_line_MHz": 178}, "Np": {"Vzz_1e21_V_per_m2": null}, "S1": {"Vzz_1e21_V_per_m2": 3.98, "asymmetry": 0.48, "isotope": "33S", "quadrupole_coupling_size_MHz": 6.68, "highest_NQR_line_MHz": 3.46}, "S2": {"Vzz_1e21_V_per_m2": 4.26, "asymmetry": 0.22, "isotope": "33S", "quadrupole_coupling_size_MHz": 7.15, "highest_NQR_line_MHz": 3.61}, "S3": {"Vzz_1e21_V_per_m2": 11.1, "asymmetry": 0.17, "isotope": "33S", "quadrupole_coupling_size_MHz": 18.6, "highest_NQR_line_MHz": 9.33}}}, "structure": {"cell": {"a": 7.217, "b": 7.661, "c": 11.976, "beta": 126.35}, "sites": [["Ba", "4e", 0.2298, 0.0756, 0.7495], ["Hg", "2a", 0, 0, 0], ["Np", "2d", 0.5, 0, 0.5], ["S", "4e", 0.1715, 0.1786, 0.4558], ["S", "4e", 0.276, 0.7241, 0.453], ["S", "4e", 0.3366, 0.0226, 0.2409]], "relaxed_in": "r²SCAN+rVV10", "starting_structure": "a calculated one from the Alexandria database"}, "ground_state": {"method": "r²SCAN+rVV10", "program": "dft", "energy_above_hull_meV_per_atom": 119, "magnetic_order": "antiferromagnetic"}, "notes_on_the_results": {"notes": ["In 10²¹ V/m², Vzz comes out as +15.5 (asymmetry 0.23) at Np. That isn't given as a value, since the f shell may be partly filled, and this calculation can't be relied on for which of its orbitals are filled.", "Among the atoms of Hg, Vzz lies along 2 different directions."]}, "run_times": {"this_property": ["r²SCAN+rVV10 single point with electric field gradients (20 atoms, 72 k-points, spin-polarised): 6.4 min on 4 vCPUs (Intel Xeon)."]}}